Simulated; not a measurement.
{"formula": "Fe5Ir", "space_group": "Cmmm", "property": "electric field gradients and quadrupole couplings", "method": {"name": "r²SCAN", "program": "dft", "known_error": "These runs use the DFT code's usual PAW data, as the ground state did."}, "notes": ["The gradients are for atoms at rest. Vzz is the tensor's principal value of largest size. A coupling is the size of eQVzz/h, for the isotope's tabulated quadrupole moment Q (Stone, IAEA, INDC(NDS)-0833, 2021). A site's number counts its element's sites in the structure's order.", "Spin–orbit coupling is left out, which can move the gradients at and beside Ir. In our tests it moved some heavy elements' by next to nothing, and Bi's in Bi₂Se₃ by over half.", "The gradients are those of the magnetic state, whose order, uneven filling of the orbitals or slight distortion can give a site a gradient or an asymmetry that the structure's symmetry forbids. Where it makes a site's atoms differ, the largest is given. An NQR line leaves out the hyperfine field of that order, which would split it.", "The remaining notes are on the crystal's structure and ground state.", "r²SCAN puts the magnetic metals Cr, Fe and Co too low in energy beside many of their compounds, so one that has been made can seem unstable, most of all where that element is among its competing phases.", "The magnetic orders were compared without spin–orbit coupling, which is strong on Ir, and can change which is lowest.", "r²SCAN can give a metal moments that are too large, or that the real one lacks, and can choose the wrong order."], "caution": "Some of these results are doubtful; see the notes after them.", "structure": {"cell": {"a": 2.899, "b": 12.364, "c": 4.148}, "sites": [["Fe", "2a", 0, 0, 0], ["Fe", "4i", 0, 0.3316, 0], ["Fe", "4j", 0, 0.1701, 0.5], ["Ir", "2c", 0.5, 0, 0.5]], "relaxed_in": "r²SCAN", "starting_structure": "a calculated one from the Alexandria database"}, "values": {"sites": {"Fe1": {"Vzz_1e21_V_per_m2": 0.14, "asymmetry": 0.51}, "Fe2": {"Vzz_1e21_V_per_m2": 0.88, "asymmetry": 0.37}, "Fe3": {"Vzz_1e21_V_per_m2": -0.57, "asymmetry": 0.01}, "Ir": {"Vzz_1e21_V_per_m2": 3.47, "asymmetry": 0.3, "Vzz_axis": "along a", "isotope": "191Ir", "quadrupole_coupling_size_MHz": 68.4, "highest_NQR_line_MHz": 34.7}}}, "ground_state": {"method": "r²SCAN", "program": "dft", "energy_above_hull_meV_per_atom": 7, "magnetic_order": "ferromagnetic"}, "notes_on_the_results": {"notes": ["By Löwdin's projections in the DFT code, Ir's d orbitals hold 8.13 electrons, and dxy + dx²−y² − (dxz + dyz)/2 − dz² is +0.06, with z along the axis of Vzz. These counts move charge from anions to cations, so they compare only between sites with like neighbours, and to about 0.03 electron. A positive imbalance makes Vzz more positive, but uneven p orbitals, which aren't counted, often outweigh it.", "The gradient at Ir is less sure than the known error says.", "At Fe1, Fe2 and Fe3, a coarser mesh of k-points may change the gradient by up to a quarter, or by 0.04 × 10²¹ V/m² where it is small.", "The remaining notes are on the crystal's structure and ground state.", "The crystal's relaxation moved far from the starting structure.", "The crystal's relaxation began in space group Amm2 with 6 atoms in the primitive cell, and ended within 0.03 Å of the higher symmetry of space group Cmmm.", "Another structure of this formula, one from Alexandria in space group Cmmm too but with its atoms arranged differently, lies 6 meV per atom below the crystal."]}, "run_times": {"this_property": ["r²SCAN single point with electric field gradients (6 atoms, 5,390 k-points, spin-polarised): 77 s on 16 vCPUs (Intel Xeon).", "r²SCAN single point with electric field gradients on a coarser k-mesh as a check (6 atoms, 2,880 k-points, spin-polarised): 69 s on 16 vCPUs (Intel Xeon).", "r²SCAN single point (6 atoms, 1,296 k-points, spin-polarised): 99 s on 4 vCPUs (AMD EPYC).", "Together these used 46 vCPU-minutes."]}}